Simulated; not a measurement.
{"formula": "PbMnO3", "space_group": "Pm-3m", "property": "magnetic ordering temperature, exchange couplings and magnons", "method": {"name": "r²SCAN linear response, with a classical Monte Carlo", "program": "The DFT code and UppASD 6.0.2"}, "notes": ["These values belong to the calculated collinear order, which may well not be the real one, and another order would have others.", "The spins are turned slightly, with all the electrons free to relax, and the energy is mapped on E = −Σ J e·e over pairs of unit vectors, so a positive J favours parallel spins.", "The response leaves out the U with which the crystal was relaxed.", "The model leaves out anisotropy, which can hold a collinear order against a small gain.", "The Curie–Weiss temperature is much rougher than an ordering temperature, and can have the wrong sign where couplings compete.", "A coupling's neighbours are the number of such pairs that an atom of its first site has, on average.", "The values leave out spin–orbit coupling.", "The remaining notes are on the crystal's structure and ground state.", "r²SCAN+U can choose the wrong magnetic order, or give one to a crystal that really has none."], "caution": "Some of these results are doubtful; see the notes after them.", "structure": {"cell": {"a": 3.852}, "sites": [["Pb", "1a", 0, 0, 0], ["Mn", "1b", 0.5, 0.5, 0.5], ["O", "3c", 0, 0.5, 0.5]], "relaxed_in": "r²SCAN+U (U = 1.7 eV on Mn)", "starting_structure": "a calculated one from the Open Quantum Materials Database"}, "values": {"curie_temperature_K": null, "mean_field_temperature_K": null, "curie_weiss_temperature_K": -20, "model_keeps_the_order": false, "magnon_bandwidth_meV": null, "mean_spins_with_what_they_induce_μB": {"Mn": 3.01}, "chief_couplings": [{"pair": "Mn–Mn", "distance_Å": 3.85, "neighbours": 6, "J_meV": -4.74}, {"pair": "Mn–Mn", "distance_Å": 5.45, "neighbours": 12, "J_meV": -0.79}, {"pair": "Mn–Mn", "distance_Å": 6.67, "neighbours": 8, "J_meV": 0.16}, {"pair": "Mn–Mn", "distance_Å": 7.7, "neighbours": 6, "J_meV": 2.33}, {"pair": "Mn–Mn", "distance_Å": 8.61, "neighbours": 24, "J_meV": 0.33}, {"pair": "Mn–Mn", "distance_Å": 11.56, "neighbours": 6, "J_meV": 0.69}, {"pair": "Mn–Mn", "distance_Å": 11.56, "neighbours": 24, "J_meV": -0.03}]}, "ground_state": {"method": "r²SCAN+U", "program": "dft", "energy_above_hull_meV_per_atom": 146, "magnetic_order": "ferromagnetic"}, "notes_on_the_results": {"notes": ["An oxide or a halide without a gap is often a false metal, whose couplings can be far from the real crystal's.", "In this calculation it is a metal.", "All of one atom's couplings add up to: Mn −5.27 meV. The model fades them out between 12 and 24 Å, and each sum is of the faded ones, though the chief couplings are given whole. Couplings that aren't listed change these sums markedly.", "Cooled in UppASD, the model ends in another collinear order, 16 meV per spin below this order. In that state the Mn–Mn pairs at 3.85 Å that are parallel in this order have a mean cosine of −0.33, and the Mn–Mn pairs at 5.45 Å that are parallel in this order have a mean cosine of −0.33.", "In a classical Monte Carlo (UppASD) the cooled state orders at 66 K, against 100 K in mean field. Since that state isn't the collinear order that was calculated, neither of its temperatures is given as a value. Couplings from small turns may not hold so far from the calculated order, so they suggest only that turning some spins would lower it.", "The response is on a k-mesh of 1,458 points, with a smearing of 0.1 eV.", "A metal's distant couplings converge slowly. In our test on 142 metals of up to 16 atoms, by the force theorem, a k-mesh 1.5 times as fine, with the couplings faded out by 36 Å, changed the mean-field temperature by a median 1%. It changed those stiffnesses and magnon speeds that we would give as values by a median 3%, and one in ten by over 14%, and it reversed the order's stability against small turns in 9 of the metals.", "The remaining notes are on the crystal's structure and ground state.", "The crystal lies 146 meV per atom above another structure of this formula, one from Alexandria in space group R-3.", "The crystal comes out as a metal with its U, which suits insulators: a U favours moments, and an order of charges or orbitals that would open a gap can be missed."]}, "run_times": {"this_property": ["r²SCAN single point (5 atoms, 256 k-points, spin-polarised, light settings): 4 s on 4 vCPUs (AMD EPYC).", "r²SCAN single point with exchange couplings (5 atoms, 1,458 k-points, spin-polarised): 9.7 min on 4 vCPUs (Intel Xeon).", "UppASD, classical Heisenberg Monte Carlo temperature scan with the model's ground state (1 spin and 510 couplings per cell, supercells of some thousands of spins): 8.3 min on 2 vCPUs (AMD EPYC).", "Together these used 56 vCPU-minutes."]}}